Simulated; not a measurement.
{"material": "monolayer MoSi₂N₄ on W(100)", "family": "contacts to monolayer semiconductors", "design": {"channel": "MoSi2N4", "contact": "W", "face": "(100)"}, "system": "monolayer MoSi₂N₄ on W(100)", "channel": "MoSi₂N₄", "contact": "W", "contact_structure": "bcc", "contact_face": "(100)", "method": "One unstrained sheet on a slab of the contact, relaxed in r²SCAN+rVV10 by our DFT code, with 0.1 eV of Gaussian smearing, from a structure that the learned potential PET-MAD had chosen and relaxed. The free sheet's HSE06 band edges, with spin–orbit shifts from r²SCAN in VASP, are placed by the electrostatic potential at the sheet's innermost atoms. The values are the cells' weighted mean.", "check_against_measurements": {"summary": "Against published spectra of 18 monolayers on clean conductors (such as those of Bruix et al.), hole barriers were 0.20 eV off (root mean square, and 0.64 at worst), and the change from one channel to another 0.13 eV off, while three monolayer transistors' electron barriers (Xing et al. and Liu et al.) were 0.16 to 0.63 eV under the calculated ones. The change from one contact to another is much less sure: in those spectra it was 0.23 eV off, no better than predicting no change (0.20), and in devices, mostly of thicker flakes that were calculated as one sheet, it was 0.34 eV off against 0.42, a gain that rests on one laboratory's series, with only 5 of 14 large calculated changes measured at half their size or more. One more measured contact gave no result, as its relaxation didn't settle. A later comparison, with one spectrum each of MoSSe, WSSe, PtTe₂, phosphorene, arsenene and PbI₂ (such as that of Sakano et al.), was worse: their hole barriers were 0.38 eV off (0.73 for phosphorene), and a change of channel 0.41 eV, against 0.73 for predicting none. Beyond those, only the dichalcogenides of Mo and W, PtSe₂, InSe and GaSe were compared. The other properties, the metallic compounds and most of the other contacts weren't.", "properties": {"electron barrier": {"bar": "missed, with an error of 0.23 eV in a change of contact in spectra, against 0.20 for predicting no change, though it met the bar in devices and, over all the spectra, for a change of channel", "least_change_taken_as_resolved": "0.45 eV"}, "hole barrier": {"bar": "missed, with an error of 0.23 eV in a change of contact in spectra, against 0.20 for predicting no change, though it met the bar in devices and, over all the spectra, for a change of channel", "least_change_taken_as_resolved": "0.45 eV"}}, "failed": {"a barrier's change between two contacts, against spectra": "an error in a change of 0.23 eV, against a bar of 0.40 and 0.20 for predicting no change, though it beat that against devices"}}, "limits": "This is an ideal, clean and static contact to an undoped sheet, unlike a metal that is evaporated straight onto one. The free sheet's edges are moved rigidly, which leaves out the contact's screening of the gap and the mixing of their states. Barriers read from transistors can be far lower. Only pure Fe, Co and Ni have spin, and no charge density wave is looked for, though a contact's free top layer can relax into one. The sheet can shift one thin slab's work function by up to about 0.3 eV.", "caution": "Some of these results are doubtful; see the notes after them.", "definitions": "The electron barrier is the sheet's conduction edge less the Fermi level, and the hole barrier the Fermi level less its valence edge. The spacing is between the two facing planes of atoms. The work of separation parts the two without letting either relax.", "free_sheet": {"structure": "MoSi₂N₄ type (α₁)", "lattice_A": [2.889, 2.889], "ionisation_energy_eV": 5.873, "electron_affinity_eV": 3.496}, "values": {"electron_barrier_eV": -0.005, "hole_barrier_eV": 2.382, "work_function_of_slab_underside_eV": 4.187, "vacuum_level_change_on_adding_sheet_eV": -0.725, "rigid_work_of_separation_J_per_m2": 1.056, "spacing_between_outer_planes_A": 2.35}, "cells": [{"contact_thickness": "6 planes", "contact_strains": [0.0425, 0.0094], "area_A2": 115.67, "weight": 0.5, "values": {"electron_barrier_eV": -0.007, "hole_barrier_eV": 2.384, "work_function_of_slab_underside_eV": 4.19, "vacuum_level_change_on_adding_sheet_eV": -0.729, "rigid_work_of_separation_J_per_m2": 1.052, "spacing_between_outer_planes_A": 2.352}, "largest_force_eV_per_A": 0.032, "structure_from_learned_potential": {"cell_A": [[-2.889, 10.009, 0.0], [-11.557, 0.0, 0.0], [0.0, 0.0, 30.93]], "symbols": ["Mo", "N", "Si", "N", "N", "Si", "N", "Mo", "N", "Si", "N", "N", "Si", "N", "Mo", "N", "Si", "N", "N", "Si", "N", "Mo", "N", "Si", "N", "N", "Si", "N", "Mo", "N", "Si", "N", "N", "Si", "N", "Mo", "N", "Si", "N", "N", "Si", "N", "Mo", "N", "Si", "N", "N", "Si", "N", "Mo", "N", "Si", "N", "N", "Si", "N", "Mo", "N", "Si", "N", "N", "Si", "N", "Mo", "N", "Si", "N", "N", "Si", "N", "Mo", "N", "Si", "N", "N", "Si", "N", "Mo", "N", "Si", "N", "N", "Si", "N", "Mo", "N", "Si", "N", "N", "Si", "N", "Mo", "N", "Si", "N", "N", "Si", "N", "Mo", "N", "Si", "N", "N", "Si", "N", "Mo", "N", "Si", "N", "N", "Si", "N", "W", "W", "W", "W", "W", "W", "W", "W", "W", "W", "W", "W", "W", "W", "W", "W", "W", "W", "W", "W", "W", "W", "W", "W", "W", "W", "W", "W", "W", "W", "W", "W", "W", "W", "W", "W", "W", "W", "W", "W", "W", "W", "W", "W", "W", "W", "W", "W", "W", "W", "W", "W", "W", "W", "W", "W", "W", "W", "W", "W", "W", "W", "W", "W", "W", "W"], "positions_A": [[-10.188, 0.042, 20.368], [-10.188, 1.708, 21.631], [-10.19, 1.704, 23.374], [-8.75, 0.868, 23.883], [-10.202, 1.722, 19.074], [-10.202, 1.727, 17.384], [-8.733, 0.927, 16.796], [-11.631, 2.541, 20.387], [-11.627, 4.21, 21.645], [-11.633, 4.206, 23.385], [-10.191, 3.369, 23.885], [-11.651, 4.206, 19.107], [-11.649, 4.213, 17.423], [-10.195, 3.421, 16.806], [-13.075, 5.042, 20.407], [-13.069, 6.714, 21.652], [-13.076, 6.709, 23.391], [-11.633, 5.873, 23.89], [-13.095, 6.699, 19.116], [-13.086, 6.682, 17.433], [-11.631, 5.878, 16.846], [-14.517, 7.544, 20.413], [-14.509, 9.216, 21.655], [-14.52, 9.213, 23.395], [-13.075, 8.378, 23.89], [-14.529, 9.193, 19.106], [-14.534, 9.171, 17.418], [-13.071, 8.338, 16.814], [-7.307, 0.046, 20.387], [-7.318, 1.708, 21.654], [-7.307, 1.708, 23.393], [-5.864, 0.877, 23.912], [-7.285, 1.718, 19.097], [-7.259, 1.723, 17.401], [-5.792, 0.876, 16.889], [-8.747, 2.548, 20.369], [-8.761, 4.207, 21.646], [-8.751, 4.207, 23.386], [-7.309, 3.375, 23.903], [-8.728, 4.225, 19.078], [-8.721, 4.233, 17.379], [-7.24, 3.402, 16.835], [-10.189, 5.05, 20.369], [-10.202, 6.713, 21.641], [-10.195, 6.709, 23.382], [-8.754, 5.875, 23.896], [-10.176, 6.735, 19.079], [-10.18, 6.735, 17.381], [-8.698, 5.924, 16.826], [-11.634, 7.552, 20.369], [-11.641, 9.218, 21.631], [-11.637, 9.211, 23.374], [-10.198, 8.376, 23.888], [-11.637, 9.234, 19.067], [-11.633, 9.235, 17.373], [-10.155, 8.434, 16.813], [-4.411, 0.038, 20.445], [-4.41, 1.71, 21.698], [-4.411, 1.711, 23.43], [-2.962, 0.879, 23.926], [-4.414, 1.706, 19.208], [-4.406, 1.727, 17.533], [-3.008, 0.873, 16.946], [-5.861, 2.539, 20.44], [-5.861, 4.212, 21.695], [-5.858, 4.213, 23.427], [-4.41, 3.382, 23.93], [-5.868, 4.206, 19.207], [-5.84, 4.226, 17.531], [-4.433, 3.375, 17.0], [-7.309, 5.043, 20.432], [-7.311, 6.714, 21.688], [-7.304, 6.715, 23.42], [-5.857, 5.884, 23.928], [-7.31, 6.711, 19.192], [-7.272, 6.725, 17.512], [-5.858, 5.871, 17.008], [-8.754, 7.551, 20.416], [-8.761, 9.218, 21.672], [-8.751, 9.216, 23.408], [-7.305, 8.386, 23.921], [-8.744, 9.22, 19.149], [-8.704, 9.225, 17.46], [-7.271, 8.371, 16.974], [-1.512, 0.037, 20.419], [-1.507, 1.708, 21.668], [-1.518, 1.707, 23.406], [-0.071, 0.872, 23.894], [-1.516, 1.696, 19.129], [-1.538, 1.673, 17.439], [-0.088, 0.828, 16.826], [-2.957, 2.541, 20.431], [-2.955, 4.211, 21.682], [-2.964, 4.21, 23.418], [-1.515, 3.375, 23.905], [-2.953, 4.21, 19.154], [-2.985, 4.187, 17.463], [-1.545, 3.338, 16.851], [-4.404, 5.044, 20.438], [-4.401, 6.715, 21.689], [-4.409, 6.714, 23.424], [-2.959, 5.88, 23.914], [-4.398, 6.719, 19.169], [-4.432, 6.703, 17.481], [-3.005, 5.85, 16.862], [-5.851, 7.546, 20.443], [-5.848, 9.217, 21.694], [-5.854, 9.217, 23.428], [-4.404, 8.385, 23.918], [-5.846, 9.216, 19.19], [-5.869, 9.223, 17.509], [-4.462, 8.365, 16.874], [-5.426, 8.2, 14.484], [-3.583, 5.521, 14.472], [-1.803, 2.873, 14.468], [-0.019, 0.196, 14.48], [-10.0, 8.963, 14.458], [-8.212, 6.302, 14.452], [-6.392, 3.604, 14.469], [-4.513, 0.883, 14.488], [-12.652, 7.431, 14.483], [-10.719, 4.457, 14.475], [-8.9, 1.661, 14.478], [-3.274, 7.761, 13.122], [-1.435, 5.032, 13.115], [-11.161, 2.293, 13.094], [-12.221, 9.556, 13.092], [-7.74, 8.635, 13.132], [-5.902, 5.911, 13.137], [-4.073, 3.182, 13.141], [-2.229, 0.464, 13.139], [-10.381, 6.805, 13.112], [-8.534, 4.067, 13.116], [-6.7, 1.344, 13.126], [-12.608, 7.279, 11.434], [-10.769, 4.549, 11.434], [-8.93, 1.82, 11.434], [-9.981, 9.099, 11.434], [-5.516, 8.189, 11.434], [-3.677, 5.459, 11.434], [-1.839, 2.73, 11.434], [-14.446, 10.009, 11.434], [-8.142, 6.369, 11.434], [-6.304, 3.64, 11.434], [-4.465, 0.91, 11.434], [-10.375, 6.824, 9.994], [-8.536, 4.094, 9.994], [-6.698, 1.365, 9.994], [-7.748, 8.644, 9.994], [-3.283, 7.734, 9.994], [-13.002, 5.004, 9.994], [-11.163, 2.275, 9.994], [-12.214, 9.554, 9.994], [-5.91, 5.914, 9.994], [-4.071, 3.185, 9.994], [-2.233, 0.455, 9.994], [-8.142, 6.369, 8.31], [-6.304, 3.64, 8.31], [-4.465, 0.91, 8.31], [-5.516, 8.189, 8.31], [-12.608, 7.279, 8.31], [-10.769, 4.549, 8.31], [-8.93, 1.82, 8.31], [-9.981, 9.099, 8.31], [-3.677, 5.459, 8.31], [-1.839, 2.73, 8.31], [0.0, 0.0, 8.31], [-5.91, 5.914, 7.0], [-4.071, 3.185, 7.0], [-2.233, 0.455, 7.0], [-3.283, 7.734, 7.0], [-10.375, 6.824, 7.0], [-8.536, 4.094, 7.0], [-6.698, 1.365, 7.0], [-7.748, 8.644, 7.0], [-13.002, 5.004, 7.0], [-11.163, 2.275, 7.0], [-12.214, 9.554, 7.0]]}, "structure_after_dft": {"cell_A": [[-2.889, 10.009, 0.0], [-11.557, 0.0, 0.0], [0.0, 0.0, 30.93]], "symbols": ["Mo", "N", "Si", "N", "N", "Si", "N", "Mo", "N", "Si", "N", "N", "Si", "N", "Mo", "N", "Si", "N", "N", "Si", "N", "Mo", "N", "Si", "N", "N", "Si", "N", "Mo", "N", "Si", "N", "N", "Si", "N", "Mo", "N", "Si", "N", "N", "Si", "N", "Mo", "N", "Si", "N", "N", "Si", "N", "Mo", "N", "Si", "N", "N", "Si", "N", "Mo", "N", "Si", "N", "N", "Si", "N", "Mo", "N", "Si", "N", "N", "Si", "N", "Mo", "N", "Si", "N", "N", "Si", "N", "Mo", "N", "Si", "N", "N", "Si", "N", "Mo", "N", "Si", "N", "N", "Si", "N", "Mo", "N", "Si", "N", "N", "Si", "N", "Mo", "N", "Si", "N", "N", "Si", "N", "Mo", "N", "Si", "N", "N", "Si", "N", "W", "W", "W", "W", "W", "W", "W", "W", "W", "W", "W", "W", "W", "W", "W", "W", "W", "W", "W", "W", "W", "W", "W", "W", "W", "W", "W", "W", "W", "W", "W", "W", "W", "W", "W", "W", "W", "W", "W", "W", "W", "W", "W", "W", "W", "W", "W", "W", "W", "W", "W", "W", "W", "W", "W", "W", "W", "W", "W", "W", "W", "W", "W", "W", "W", "W"], "positions_A": [[-10.22, 0.05, 20.341], [-10.218, 1.712, 21.592], [-10.218, 1.71, 23.333], [-8.78, 0.875, 23.841], [-10.227, 1.729, 19.066], [-10.229, 1.728, 17.317], [-8.743, 0.926, 16.85], [-11.661, 2.545, 20.361], [-11.658, 4.212, 21.611], [-11.662, 4.212, 23.348], [-10.221, 3.373, 23.843], [-11.674, 4.213, 19.117], [-11.678, 4.221, 17.393], [-10.207, 3.448, 16.848], [-13.107, 5.046, 20.382], [-13.098, 6.718, 21.619], [-13.104, 6.715, 23.355], [-11.663, 5.877, 23.85], [-13.122, 6.707, 19.126], [-13.115, 6.683, 17.404], [-11.647, 5.894, 16.91], [-14.548, 7.549, 20.391], [-14.535, 9.222, 21.616], [-14.546, 9.219, 23.354], [-13.103, 8.383, 23.845], [-14.56, 9.195, 19.106], [-14.568, 9.174, 17.376], [-13.092, 8.343, 16.853], [-7.335, 0.054, 20.377], [-7.351, 1.714, 21.628], [-7.335, 1.715, 23.364], [-5.892, 0.886, 23.877], [-7.31, 1.726, 19.122], [-7.285, 1.731, 17.39], [-5.827, 0.884, 16.93], [-8.778, 2.552, 20.353], [-8.793, 4.209, 21.621], [-8.779, 4.214, 23.358], [-7.337, 3.382, 23.868], [-8.755, 4.236, 19.11], [-8.742, 4.251, 17.383], [-7.274, 3.415, 16.876], [-10.221, 5.054, 20.363], [-10.234, 6.718, 21.619], [-10.223, 6.716, 23.355], [-8.783, 5.881, 23.864], [-10.2, 6.738, 19.118], [-10.208, 6.743, 17.391], [-8.73, 5.938, 16.869], [-11.666, 7.557, 20.359], [-11.674, 9.225, 21.599], [-11.666, 9.219, 23.339], [-10.228, 8.384, 23.852], [-11.66, 9.232, 19.086], [-11.654, 9.238, 17.354], [-10.179, 8.428, 16.862], [-4.439, 0.045, 20.434], [-4.435, 1.718, 21.669], [-4.438, 1.718, 23.399], [-2.988, 0.886, 23.885], [-4.444, 1.711, 19.218], [-4.446, 1.738, 17.518], [-3.054, 0.879, 16.964], [-5.888, 2.548, 20.432], [-5.884, 4.219, 21.67], [-5.884, 4.22, 23.4], [-4.435, 3.388, 23.893], [-5.896, 4.212, 19.224], [-5.878, 4.239, 17.523], [-4.482, 3.382, 17.029], [-7.335, 5.052, 20.43], [-7.336, 6.722, 21.668], [-7.331, 6.722, 23.397], [-5.883, 5.891, 23.894], [-7.338, 6.717, 19.217], [-7.308, 6.732, 17.514], [-5.902, 5.88, 17.048], [-8.78, 7.56, 20.415], [-8.79, 9.228, 21.65], [-8.778, 9.225, 23.382], [-7.332, 8.394, 23.887], [-8.769, 9.228, 19.17], [-8.738, 9.23, 17.448], [-7.311, 8.371, 17.02], [-1.542, 0.041, 20.397], [-1.533, 1.712, 21.631], [-1.545, 1.713, 23.366], [-0.098, 0.877, 23.847], [-1.555, 1.698, 19.136], [-1.573, 1.673, 17.41], [-0.127, 0.83, 16.87], [-2.987, 2.548, 20.411], [-2.982, 4.217, 21.646], [-2.99, 4.216, 23.382], [-1.543, 3.38, 23.861], [-2.991, 4.212, 19.148], [-3.017, 4.19, 17.405], [-1.568, 3.338, 16.899], [-4.433, 5.05, 20.42], [-4.426, 6.72, 21.656], [-4.435, 6.72, 23.39], [-2.986, 5.886, 23.872], [-4.436, 6.722, 19.173], [-4.467, 6.709, 17.445], [-3.037, 5.86, 16.903], [-5.88, 7.552, 20.432], [-5.873, 9.224, 21.664], [-5.881, 9.224, 23.395], [-4.43, 8.391, 23.876], [-5.882, 9.22, 19.196], [-5.906, 9.23, 17.484], [-4.506, 8.371, 16.897], [-5.3, 8.234, 14.554], [-3.484, 5.54, 14.565], [-1.766, 3.014, 14.583], [-0.045, 0.312, 14.595], [-10.029, 8.839, 14.525], [-8.344, 6.297, 14.532], [-6.436, 3.544, 14.522], [-4.506, 0.823, 14.526], [-12.724, 7.593, 14.622], [-10.626, 4.286, 14.605], [-8.944, 1.577, 14.558], [-3.261, 7.769, 13.151], [-1.42, 5.062, 13.165], [-11.164, 2.304, 13.115], [-12.235, 9.558, 13.116], [-7.732, 8.629, 13.188], [-5.904, 5.912, 13.214], [-4.074, 3.179, 13.204], [-2.225, 0.476, 13.182], [-10.408, 6.77, 13.159], [-8.526, 4.051, 13.15], [-6.698, 1.336, 13.177], [-12.608, 7.279, 11.538], [-10.769, 4.549, 11.538], [-8.93, 1.82, 11.538], [-9.981, 9.099, 11.538], [-5.516, 8.189, 11.538], [-3.677, 5.459, 11.538], [-1.839, 2.73, 11.538], [-14.446, 10.009, 11.538], [-8.142, 6.369, 11.538], [-6.304, 3.64, 11.538], [-4.465, 0.91, 11.538], [-10.375, 6.824, 10.061], [-8.536, 4.094, 10.061], [-6.698, 1.365, 10.061], [-7.748, 8.644, 10.061], [-3.283, 7.734, 10.061], [-13.002, 5.004, 10.061], [-11.163, 2.275, 10.061], [-12.214, 9.554, 10.061], [-5.91, 5.914, 10.061], [-4.071, 3.185, 10.061], [-2.233, 0.455, 10.061], [-8.142, 6.369, 8.429], [-6.304, 3.64, 8.429], [-4.465, 0.91, 8.429], [-5.516, 8.189, 8.429], [-12.608, 7.279, 8.429], [-10.769, 4.549, 8.429], [-8.93, 1.82, 8.429], [-9.981, 9.099, 8.429], [-3.677, 5.459, 8.429], [-1.839, 2.73, 8.429], [0.0, 0.0, 8.429], [-5.91, 5.914, 7.119], [-4.071, 3.185, 7.119], [-2.233, 0.455, 7.119], [-3.283, 7.734, 7.119], [-10.375, 6.824, 7.119], [-8.536, 4.094, 7.119], [-6.698, 1.365, 7.119], [-7.748, 8.644, 7.119], [-13.002, 5.004, 7.119], [-11.163, 2.275, 7.119], [-12.214, 9.554, 7.119]]}}, {"contact_thickness": "7 planes", "contact_strains": [0.0425, 0.0094], "area_A2": 115.67, "weight": 0.5, "values": {"electron_barrier_eV": -0.003, "hole_barrier_eV": 2.38, "work_function_of_slab_underside_eV": 4.185, "vacuum_level_change_on_adding_sheet_eV": -0.721, "rigid_work_of_separation_J_per_m2": 1.06, "spacing_between_outer_planes_A": 2.348}, "largest_force_eV_per_A": 0.032, "structure_from_learned_potential": {"cell_A": [[-2.889, 10.009, 0.0], [-11.557, 0.0, 0.0], [0.0, 0.0, 32.477]], "symbols": ["Mo", "N", "Si", "N", "N", "Si", "N", "Mo", "N", "Si", "N", "N", "Si", "N", "Mo", "N", "Si", "N", "N", "Si", "N", "Mo", "N", "Si", "N", "N", "Si", "N", "Mo", "N", "Si", "N", "N", "Si", "N", "Mo", "N", "Si", "N", "N", "Si", "N", "Mo", "N", "Si", "N", "N", "Si", "N", "Mo", "N", "Si", "N", "N", "Si", "N", "Mo", "N", "Si", "N", "N", "Si", "N", "Mo", "N", "Si", "N", "N", "Si", "N", "Mo", "N", "Si", "N", "N", "Si", "N", "Mo", "N", "Si", "N", "N", "Si", "N", "Mo", "N", "Si", "N", "N", "Si", "N", "Mo", "N", "Si", "N", "N", "Si", "N", "Mo", "N", "Si", "N", "N", "Si", "N", "Mo", "N", "Si", "N", "N", "Si", "N", "W", "W", "W", "W", "W", "W", "W", "W", "W", "W", "W", "W", "W", "W", "W", "W", "W", "W", "W", "W", "W", "W", "W", "W", "W", "W", "W", "W", "W", "W", "W", "W", "W", "W", "W", "W", "W", "W", "W", "W", "W", "W", "W", "W", "W", "W", "W", "W", "W", "W", "W", "W", "W", "W", "W", "W", "W", "W", "W", "W", "W", "W", "W", "W", "W", "W", "W", "W", "W", "W", "W", "W", "W", "W", "W", "W", "W"], "positions_A": [[-18.322, 6.406, 21.915], [-18.321, 8.072, 23.178], [-18.323, 8.067, 24.921], [-16.883, 7.232, 25.43], [-18.336, 8.086, 20.622], [-18.337, 8.091, 18.932], [-16.868, 7.291, 18.344], [-19.765, 8.905, 21.934], [-19.761, 10.573, 23.192], [-19.766, 10.57, 24.932], [-18.324, 9.732, 25.432], [-19.784, 10.57, 20.654], [-19.784, 10.577, 18.969], [-18.33, 9.785, 18.351], [-21.208, 11.406, 21.953], [-21.202, 13.078, 23.199], [-21.209, 13.073, 24.938], [-19.766, 12.236, 25.437], [-21.228, 13.063, 20.662], [-21.221, 13.046, 18.979], [-19.765, 12.242, 18.39], [-22.651, 13.908, 21.96], [-22.643, 15.58, 23.202], [-22.652, 15.576, 24.942], [-21.208, 14.741, 25.436], [-22.662, 15.557, 20.654], [-22.669, 15.536, 18.966], [-21.206, 14.703, 18.361], [-15.44, 6.411, 21.934], [-15.452, 8.072, 23.202], [-15.44, 8.071, 24.941], [-13.997, 7.241, 25.459], [-15.419, 8.082, 20.644], [-15.394, 8.088, 18.948], [-13.927, 7.242, 18.433], [-16.881, 8.912, 21.916], [-16.894, 10.572, 23.193], [-16.884, 10.571, 24.934], [-15.442, 9.739, 25.45], [-16.862, 10.59, 20.625], [-16.856, 10.598, 18.926], [-15.375, 9.767, 18.38], [-18.323, 11.414, 21.916], [-18.336, 13.077, 23.188], [-18.328, 13.072, 24.929], [-16.887, 12.238, 25.444], [-18.311, 13.099, 20.626], [-18.315, 13.1, 18.928], [-16.833, 12.288, 18.374], [-19.768, 13.917, 21.916], [-19.774, 15.582, 23.178], [-19.77, 15.575, 24.921], [-18.331, 14.74, 25.436], [-19.771, 15.598, 20.615], [-19.768, 15.6, 18.921], [-18.29, 14.798, 18.361], [-12.545, 6.402, 21.991], [-12.544, 8.074, 23.245], [-12.545, 8.075, 24.977], [-11.095, 7.243, 25.473], [-12.548, 8.07, 20.755], [-12.541, 8.092, 19.08], [-11.143, 7.238, 18.492], [-13.995, 8.904, 21.987], [-13.995, 10.576, 23.242], [-13.991, 10.577, 24.974], [-12.543, 9.746, 25.477], [-14.002, 10.57, 20.754], [-13.975, 10.591, 19.078], [-12.568, 9.74, 18.547], [-15.443, 11.408, 21.979], [-15.445, 13.079, 23.235], [-15.437, 13.079, 24.967], [-13.99, 12.248, 25.475], [-15.444, 13.076, 20.738], [-15.407, 13.09, 19.058], [-13.992, 12.236, 18.553], [-16.887, 13.915, 21.962], [-16.894, 15.582, 23.219], [-16.884, 15.58, 24.954], [-15.438, 14.75, 25.468], [-16.877, 15.585, 20.694], [-16.838, 15.59, 19.005], [-15.405, 14.736, 18.517], [-9.645, 6.401, 21.966], [-9.641, 8.072, 23.215], [-9.651, 8.071, 24.953], [-8.204, 7.236, 25.44], [-9.65, 8.06, 20.676], [-9.674, 8.038, 18.986], [-8.223, 7.193, 18.374], [-11.091, 8.905, 21.978], [-11.088, 10.575, 23.229], [-11.097, 10.574, 24.965], [-9.648, 9.739, 25.452], [-11.087, 10.575, 20.701], [-11.12, 10.552, 19.011], [-9.68, 9.704, 18.399], [-12.538, 11.408, 21.985], [-12.535, 13.079, 23.236], [-12.542, 13.078, 24.971], [-11.092, 12.244, 25.461], [-12.532, 13.083, 20.716], [-12.566, 13.068, 19.029], [-11.14, 12.216, 18.41], [-13.985, 13.91, 21.991], [-13.982, 15.582, 23.241], [-13.988, 15.581, 24.974], [-12.537, 14.749, 25.465], [-13.98, 15.58, 20.737], [-14.004, 15.588, 19.056], [-12.597, 14.73, 18.421], [-5.486, 8.021, 16.03], [-3.699, 5.315, 16.01], [-1.914, 2.659, 16.002], [-0.094, -0.038, 16.017], [-9.937, 9.25, 16.02], [-8.158, 6.575, 16.032], [-6.349, 3.802, 16.033], [-4.412, 0.812, 16.023], [-12.661, 7.249, 16.037], [-10.673, 4.561, 16.033], [-8.825, 1.884, 16.022], [-3.285, 7.711, 14.655], [-1.435, 4.995, 14.663], [-11.154, 2.273, 14.669], [-12.214, 9.554, 14.672], [-7.745, 8.662, 14.622], [-5.916, 5.918, 14.62], [-4.077, 3.166, 14.641], [-2.229, 0.426, 14.645], [-10.37, 6.837, 14.669], [-8.526, 4.125, 14.652], [-6.687, 1.395, 14.644], [-12.608, 7.279, 13.016], [-10.769, 4.549, 13.016], [-8.93, 1.82, 13.016], [-9.981, 9.099, 13.016], [-5.516, 8.189, 13.016], [-3.677, 5.459, 13.016], [-1.839, 2.73, 13.016], [-14.446, 10.009, 13.016], [-8.142, 6.369, 13.016], [-6.304, 3.64, 13.016], [-4.465, 0.91, 13.016], [-10.375, 6.824, 11.492], [-8.536, 4.094, 11.492], [-6.698, 1.365, 11.492], [-7.748, 8.644, 11.492], [-3.283, 7.734, 11.492], [-13.002, 5.004, 11.492], [-11.163, 2.275, 11.492], [-12.214, 9.554, 11.492], [-5.91, 5.914, 11.492], [-4.071, 3.185, 11.492], [-2.233, 0.455, 11.492], [-8.142, 6.369, 9.967], [-6.304, 3.64, 9.967], [-4.465, 0.91, 9.967], [-5.516, 8.189, 9.967], [-12.608, 7.279, 9.967], [-10.769, 4.549, 9.967], [-8.93, 1.82, 9.967], [-9.981, 9.099, 9.967], [-3.677, 5.459, 9.967], [-1.839, 2.73, 9.967], [0.0, 0.0, 9.967], [-5.91, 5.914, 8.332], [-4.071, 3.185, 8.332], [-2.233, 0.455, 8.332], [-3.283, 7.734, 8.332], [-10.375, 6.824, 8.332], [-8.536, 4.094, 8.332], [-6.698, 1.365, 8.332], [-7.748, 8.644, 8.332], [-13.002, 5.004, 8.332], [-11.163, 2.275, 8.332], [-12.214, 9.554, 8.332], [-3.677, 5.459, 7.0], [-1.839, 2.73, 7.0], [-2.889, 10.009, 7.0], [-12.608, 7.279, 7.0], [-8.142, 6.369, 7.0], [-6.304, 3.64, 7.0], [-4.465, 0.91, 7.0], [-5.516, 8.189, 7.0], [-10.769, 4.549, 7.0], [-8.93, 1.82, 7.0], [-9.981, 9.099, 7.0]]}, "structure_after_dft": {"cell_A": [[-2.889, 10.009, 0.0], [-11.557, 0.0, 0.0], [0.0, 0.0, 32.477]], "symbols": ["Mo", "N", "Si", "N", "N", "Si", "N", "Mo", "N", "Si", "N", "N", "Si", "N", "Mo", "N", "Si", "N", "N", "Si", "N", "Mo", "N", "Si", "N", "N", "Si", "N", "Mo", "N", "Si", "N", "N", "Si", "N", "Mo", "N", "Si", "N", "N", "Si", "N", "Mo", "N", "Si", "N", "N", "Si", "N", "Mo", "N", "Si", "N", "N", "Si", "N", "Mo", "N", "Si", "N", "N", "Si", "N", "Mo", "N", "Si", "N", "N", "Si", "N", "Mo", "N", "Si", "N", "N", "Si", "N", "Mo", "N", "Si", "N", "N", "Si", "N", "Mo", "N", "Si", "N", "N", "Si", "N", "Mo", "N", "Si", "N", "N", "Si", "N", "Mo", "N", "Si", "N", "N", "Si", "N", "Mo", "N", "Si", "N", "N", "Si", "N", "W", "W", "W", "W", "W", "W", "W", "W", "W", "W", "W", "W", "W", "W", "W", "W", "W", "W", "W", "W", "W", "W", "W", "W", "W", "W", "W", "W", "W", "W", "W", "W", "W", "W", "W", "W", "W", "W", "W", "W", "W", "W", "W", "W", "W", "W", "W", "W", "W", "W", "W", "W", "W", "W", "W", "W", "W", "W", "W", "W", "W", "W", "W", "W", "W", "W", "W", "W", "W", "W", "W", "W", "W", "W", "W", "W", "W"], "positions_A": [[-18.365, 6.414, 21.888], [-18.364, 8.077, 23.138], [-18.363, 8.075, 24.879], [-16.925, 7.24, 25.388], [-18.37, 8.092, 20.611], [-18.373, 8.09, 18.86], [-16.886, 7.288, 18.394], [-19.806, 8.911, 21.903], [-19.802, 10.576, 23.154], [-19.806, 10.576, 24.892], [-18.366, 9.738, 25.389], [-19.817, 10.579, 20.652], [-19.823, 10.582, 18.92], [-18.345, 9.808, 18.392], [-21.25, 11.411, 21.924], [-21.242, 13.082, 23.163], [-21.249, 13.079, 24.9], [-19.808, 12.241, 25.395], [-21.264, 13.072, 20.668], [-21.259, 13.05, 18.943], [-19.79, 12.261, 18.445], [-22.692, 13.913, 21.935], [-22.68, 15.586, 23.162], [-22.691, 15.583, 24.9], [-21.248, 14.747, 25.392], [-22.704, 15.56, 20.65], [-22.714, 15.541, 18.916], [-21.234, 14.713, 18.398], [-15.48, 6.419, 21.927], [-15.496, 8.079, 23.176], [-15.48, 8.08, 24.912], [-14.036, 7.251, 25.425], [-15.456, 8.092, 20.67], [-15.431, 8.096, 18.937], [-13.973, 7.251, 18.482], [-16.923, 8.916, 21.901], [-16.939, 10.573, 23.169], [-16.924, 10.579, 24.906], [-15.482, 9.748, 25.417], [-16.899, 10.601, 20.66], [-16.888, 10.615, 18.935], [-15.42, 9.783, 18.428], [-18.367, 11.418, 21.908], [-18.38, 13.081, 23.165], [-18.368, 13.08, 24.902], [-16.928, 12.246, 25.412], [-18.346, 13.103, 20.664], [-18.355, 13.11, 18.937], [-16.876, 12.302, 18.419], [-19.81, 13.921, 21.905], [-19.819, 15.589, 23.147], [-19.811, 15.583, 24.886], [-18.372, 14.749, 25.4], [-19.804, 15.598, 20.637], [-19.8, 15.605, 18.908], [-18.325, 14.797, 18.413], [-12.584, 6.411, 21.982], [-12.579, 8.083, 23.217], [-12.582, 8.083, 24.947], [-11.132, 7.251, 25.432], [-12.589, 8.076, 20.766], [-12.592, 8.107, 19.064], [-11.205, 7.243, 18.505], [-14.033, 8.913, 21.981], [-14.028, 10.584, 23.22], [-14.028, 10.585, 24.949], [-12.579, 9.753, 25.44], [-14.042, 10.578, 20.775], [-14.025, 10.606, 19.077], [-12.63, 9.751, 18.579], [-15.48, 11.417, 21.981], [-15.481, 13.088, 23.217], [-15.476, 13.087, 24.946], [-14.027, 12.256, 25.442], [-15.483, 13.081, 20.768], [-15.455, 13.097, 19.066], [-14.05, 12.245, 18.598], [-16.925, 13.925, 21.963], [-16.935, 15.593, 23.198], [-16.923, 15.59, 24.93], [-15.477, 14.76, 25.436], [-16.914, 15.593, 20.72], [-16.884, 15.598, 18.998], [-15.46, 14.735, 18.573], [-9.686, 6.406, 21.942], [-9.677, 8.077, 23.176], [-9.689, 8.077, 24.911], [-8.243, 7.242, 25.392], [-9.702, 8.061, 20.68], [-9.722, 8.035, 18.953], [-8.272, 7.197, 18.414], [-11.132, 8.912, 21.957], [-11.125, 10.582, 23.192], [-11.135, 10.581, 24.927], [-9.687, 9.745, 25.406], [-11.137, 10.576, 20.697], [-11.164, 10.554, 18.955], [-9.721, 9.7, 18.448], [-12.577, 11.415, 21.968], [-12.57, 13.086, 23.203], [-12.579, 13.085, 24.936], [-11.131, 12.25, 25.418], [-12.582, 13.086, 20.719], [-12.614, 13.074, 18.99], [-11.183, 12.224, 18.455], [-14.025, 13.917, 21.98], [-14.017, 15.59, 23.211], [-14.025, 15.589, 24.942], [-12.574, 14.756, 25.422], [-14.028, 15.586, 20.743], [-14.055, 15.595, 19.03], [-12.653, 14.736, 18.447], [-5.506, 7.989, 16.099], [-3.678, 5.191, 16.085], [-2.048, 2.674, 16.087], [-0.159, -0.105, 16.089], [-9.902, 9.392, 16.139], [-8.175, 6.665, 16.133], [-6.406, 3.934, 16.15], [-4.349, 0.673, 16.13], [-12.641, 7.178, 16.091], [-10.538, 4.571, 16.117], [-8.728, 1.91, 16.134], [-3.278, 7.696, 14.709], [-1.423, 4.987, 14.715], [-11.151, 2.273, 14.746], [-12.22, 9.546, 14.738], [-7.756, 8.672, 14.65], [-5.931, 5.93, 14.66], [-4.103, 3.138, 14.683], [-2.216, 0.413, 14.679], [-10.369, 6.838, 14.717], [-8.515, 4.125, 14.684], [-6.681, 1.423, 14.693], [-12.608, 7.279, 13.104], [-10.769, 4.549, 13.104], [-8.93, 1.82, 13.104], [-9.981, 9.099, 13.104], [-5.516, 8.189, 13.104], [-3.677, 5.459, 13.104], [-1.839, 2.73, 13.104], [-14.446, 10.009, 13.104], [-8.142, 6.369, 13.104], [-6.304, 3.64, 13.104], [-4.465, 0.91, 13.104], [-10.375, 6.824, 11.571], [-8.536, 4.094, 11.571], [-6.698, 1.365, 11.571], [-7.748, 8.644, 11.571], [-3.283, 7.734, 11.571], [-13.002, 5.004, 11.571], [-11.163, 2.275, 11.571], [-12.214, 9.554, 11.571], [-5.91, 5.914, 11.571], [-4.071, 3.185, 11.571], [-2.233, 0.455, 11.571], [-8.142, 6.369, 10.037], [-6.304, 3.64, 10.037], [-4.465, 0.91, 10.037], [-5.516, 8.189, 10.037], [-12.608, 7.279, 10.037], [-10.769, 4.549, 10.037], [-8.93, 1.82, 10.037], [-9.981, 9.099, 10.037], [-3.677, 5.459, 10.037], [-1.839, 2.73, 10.037], [0.0, 0.0, 10.037], [-5.91, 5.914, 8.44], [-4.071, 3.185, 8.44], [-2.233, 0.455, 8.44], [-3.283, 7.734, 8.44], [-10.375, 6.824, 8.44], [-8.536, 4.094, 8.44], [-6.698, 1.365, 8.44], [-7.748, 8.644, 8.44], [-13.002, 5.004, 8.44], [-11.163, 2.275, 8.44], [-12.214, 9.554, 8.44], [-3.677, 5.459, 7.112], [-1.839, 2.73, 7.112], [-2.889, 10.009, 7.112], [-12.608, 7.279, 7.112], [-8.142, 6.369, 7.112], [-6.304, 3.64, 7.112], [-4.465, 0.91, 7.112], [-5.516, 8.189, 7.112], [-10.769, 4.549, 7.112], [-8.93, 1.82, 7.112], [-9.981, 9.099, 7.112]]}}], "notes_on_the_results": {"notes": ["in the slab's own method the sheet's conduction edge lies at −0.08 eV from the Fermi level, so with 0.1 eV of smearing electrons enter that band and hold the Fermi level there; the electron barrier uses HSE06's edge with its spin–orbit shift, which lies at +0.07 eV from that one", "the sheet is chemically bound, by over 1 J/m², so mixed states may lie in its gap, and the barriers only say where the free sheet's edges would lie"]}, "run_times": ["starting structure from the learned potential PET-MAD, 2 runs (178 to 189 atoms): 141 to 213 s each on 16 vCPUs (AMD EPYC).", "r²SCAN+rVV10 relaxation in our DFT code, 2 runs (178 to 189 atoms): 870 to 2,038 s each on 60 vCPUs (AMD EPYC).", "r²SCAN+rVV10 single point in our DFT code, 2 runs (178 to 189 atoms): 286 to 597 s each on 60 vCPUs (AMD EPYC, Intel Xeon).", "r²SCAN+rVV10 single points on the whole and its two parts in our DFT code, 2 runs (178 to 189 atoms): 227 to 703 s each on 60 vCPUs (AMD EPYC, Intel Xeon)."]}